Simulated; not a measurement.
{"material": "HfO2 with Ba on 6.25% of the cation sites and Ta on 12.5% of the cation sites, stress-free", "series": ["Fluorite oxides with 2 Ba on cation sites and 4 Ta on cation sites, in a cell of 32 formula units, stress-free: the host changes", "HfO2 with 2 X on cation sites and 4 Ta on cation sites, in a cell of 32 formula units, stress-free: the element X changes", "HfO2 with n Ba on cation sites and 2n Ta on cation sites, in a cell of 32 formula units, stress-free: the number n changes"], "method": "Plane-wave PAW DFT in our DFT code, with static nuclei, in a neutral periodic cell of 32 formula units, Hf26Ta4Ba2O64. Structures were searched with the learned potential PET-MAD, which also proposed the steps, and relaxed on r²SCAN+rVV10's forces at the k-point (¼, ¼, ¼). Values in r²SCAN, PBEsol and LDA are each relaxed again in that functional, on its own lattice, and HSE06's are single points on the r²SCAN+rVV10 structures. Energies, gaps and charges are taken on four k-points that include Γ, after a search for lower electronic states, which also tries spin in the main method, and in the others if the gap is narrow. A gap is between the last filled and the first empty level there, a defect's included. The smooth cutoff is centred at 570 eV, or 510 eV in HSE06. The cell's edges are free and its angles held. The polar phase's long axis is a, its polar and spacer layers alternate along b, and its polar axis is c. Space groups are those of the pure oxides. The starting state was tested for a plateau by relaxing its atoms further, towards 0.001 eV/Å, and then its cell if they moved, and any fall of over 0.5 meV per formula unit was kept. The reversed states and any minimum on a route weren't tested so. The cations are in one fixed quasi-random arrangement. Coordinations are Hoppe's effective ones, with their weighted bond lengths. The dopants' and vacancies' sites aren't searched again in the reversed state, so it can differ in energy. Uniform reversal is a climbing elastic band on which the rows of anions along c are held in step, as is the ions' net shift along a and b. The atoms are otherwise free. A barrier is its top over the starting state. That top wasn't tested for a second unstable direction, so a lower way may lie beside it. The polarisation is half the charge that a reversal moves along c, by Berry phases. Those phases, and the images' and the reversed state's energies, are at (¼, ¼, ¼). The steepest slope is the field along c at which the band's own path would run downhill throughout. Nothing is relaxed in a field, so it only estimates the intrinsic coercive field. Real films switch by nuclei and moving walls, at lower fields. The free path holds no atoms, and its barrier depends on the cell's size. It was searched with PET-MAD, on which its way between the saddles rests. The other methods have only the saddle that is highest in the main one.", "known_errors": ["The checks against measurements give mean differences, for r²SCAN+rVV10 unless another method is named. Our marks were set beforehand. A value's is in brackets, and changes between compositions or stresses have to be within 50% of their size, with 80% going the right way.", "The polarisation by the tetragonal route, against spontaneous ones inferred from Y-doped HfO2 films: 12% off on 3 values (mark 20%). This met our marks.", "That polarisation, against √3 times the remanent one of (111) HfO2 films with Ce, Y or Zr: 2.1 times as large on 5 values (mark 20%); the changes are 46% off; 2 of 2 go the right way. This missed our marks. A remanent value counts only the part of a film that is polar and switches.", "The steepest slope of a uniform reversal's energy against its polarisation, on the route where it's least, against the coercive fields along c of (111) HfO2 films with Ce, Y or Zr: 7.7 times as large on 5 values (mark 50%). This missed our marks. Films switch by nuclei and moving walls.", "Barriers have no measured values. Other dopants weren't checked, nor the effects of vacancies or strain.", "VASP's r²SCAN+rVV10 differs by 4% on 22 barriers (of 74 meV per formula unit on average).", "In undoped crystals, on 24 barriers (of 106 meV per formula unit on average), the differences from the RPA are 5% for r²SCAN+rVV10, 7% for r²SCAN, 5% for PBEsol, 9% for LDA and 12% for HSE06.", "The free path is searched twice, the second time harder, and the lower sound one is kept. ", "Our DFT code warns that the Berry phases' mesh is coarse, but 2×2×4 k-points changed 15 polarisations by 0.3% at most.", "Another quasi-random arrangement of the dopants changed 48 uniform barriers by 11% on average, and 37 meV per formula unit at most."], "doubts": ["Some of these results are doubtful; see the notes after them."], "starting_state": {"r²SCAN+rVV10": {"a_b_c_A": [5.269, 5.061, 5.069], "volume_per_cation_site_A3": 33.8, "by_element": {"Ta": {"coordination": 6.5, "bond_A": 2.042, "bader_charge_e": 3.03}, "Hf": {"coordination": 6.6, "bond_A": 2.132, "bader_charge_e": 2.73}, "Ba": {"coordination": 6.8, "bond_A": 2.504, "bader_charge_e": 1.53}, "O": {"coordination": 3.2, "bond_A": 2.119, "bader_charge_e": -1.34}}, "mean_anion_shifts_from_fluorite_A": {"tetragonal_along_a": 0.366, "polar_along_c": 0.298, "antipolar_along_c": 0.304}}, "gap_eV": {"r²SCAN+rVV10": 3.42, "HSE06": 4.51}}, "uniform_reversal": {"by the tetragonal structure": {"motion": "The threefold oxygens go back through their fluorite sites, and the same layers end polar.", "barrier_meV_per_formula_unit": {"r²SCAN+rVV10": 55.1, "PBEsol": 48.4, "LDA": 51.0, "HSE06": 44.3}, "polarisation_uC_per_cm2": {"r²SCAN+rVV10": 53.5, "r²SCAN": 49.9, "PBEsol": 53.4, "LDA": 56.7}, "steepest_slope_as_a_field_there_and_back_MV_per_cm": {"r²SCAN+rVV10": [14.5, 15.6], "PBEsol": [12.6, 14.7], "LDA": [15.2, 15.8]}, "reversed_state's_energy_meV_per_formula_unit": {"r²SCAN+rVV10": -16.7, "r²SCAN": -18.5, "PBEsol": -15.9, "LDA": -14.1}, "no_field": "In r²SCAN the band takes another way, or is too irregular for one.", "r²SCAN+rVV10": {"tetragonal_minimum": "none, so the band may pass by other structures", "anions'_mean_travel_against_the_cations_A": 0.59, "effective_charge_of_an_anion_over_that_travel_e": -1.91, "images": {"charge_switched_uC_per_cm2": [0.0, 5.5, 11.4, 18.9, 27.2, 33.9, 49.0, 63.4, 73.7, 83.4, 92.4, 100.1, 107.0], "energy_meV_per_formula_unit": [0.0, 7.8, 25.4, 40.4, 52.0, 55.1, 45.8, 44.4, 48.5, 38.9, 11.7, -9.4, -16.7], "largest_force_left_eV_per_A": 0.04}}, "top": {"r²SCAN+rVV10": {"a_b_c_A": [5.266, 5.083, 5.105], "volume_per_cation_site_A3": 34.16, "by_element": {"Ta": {"coordination": 5.9, "bond_A": 2.016, "bader_charge_e": 3.03}, "Hf": {"coordination": 6.2, "bond_A": 2.12, "bader_charge_e": 2.73}, "Ba": {"coordination": 7.6, "bond_A": 2.527, "bader_charge_e": 1.54}, "O": {"coordination": 3.0, "bond_A": 2.108, "bader_charge_e": -1.35}}, "mean_anion_shifts_from_fluorite_A": {"tetragonal_along_a": 0.315, "polar_along_c": 0.106, "antipolar_along_c": 0.091}}, "gap_eV": {"r²SCAN+rVV10": 3.76, "HSE06": 4.88}}}, "with the layers changing roles": {"motion": "The spacer layers turn polar as the polar ones turn into spacers. Halfway is the Pbcn structure, or the tetragonal one where the antipolar shift vanishes.", "barrier_meV_per_formula_unit": {"r²SCAN+rVV10": 53.2, "PBEsol": 52.3, "HSE06": 15.4}, "HSE06_along_the_band": {"about": "The r²SCAN+rVV10 top is image 4, where the start is 0. HSE06 was run on each inner image whose r²SCAN+rVV10 energy over the start is positive and exceeds 80% of HSE06's at that top, and its highest counts as its top. Its own path wasn't relaxed.", "energy_by_image_meV_per_formula_unit": {"1": 2.6, "2": 13.3, "3": 15.4, "4": 7.4, "5": -9.8, "6": -26.3, "8": -24.0, "9": -20.4, "10": -10.9}}, "polarisation_uC_per_cm2": {"r²SCAN+rVV10": 49.1, "r²SCAN": 46.2, "PBEsol": 49.2, "LDA": 52.3}, "steepest_slope_as_a_field_there_and_back_MV_per_cm": {"r²SCAN+rVV10": [10.7, 8.4], "r²SCAN": [6.9, 11.0], "PBEsol": [10.3, 8.4]}, "reversed_state's_energy_meV_per_formula_unit": {"r²SCAN+rVV10": -5.4, "r²SCAN": -11.4, "PBEsol": -6.0, "LDA": -0.6}, "no_field": "In LDA the band takes another way, or is too irregular for one.", "antipolar_shift_near_halfway_A": {"r²SCAN+rVV10": 0.39, "r²SCAN": 0.4, "PBEsol": 0.4, "LDA": 0.02}, "r²SCAN+rVV10": {"anions'_mean_travel_against_the_cations_A": 0.539, "effective_charge_of_an_anion_over_that_travel_e": -1.92, "images": {"charge_switched_uC_per_cm2": [0.0, 9.0, 18.7, 27.9, 36.2, 46.6, 53.4, 58.7, 64.0, 71.1, 79.6, 89.0, 98.2], "energy_meV_per_formula_unit": [0.0, 11.6, 33.3, 48.3, 53.2, 50.4, 42.2, 31.6, 21.8, 17.4, 4.5, -5.4], "largest_force_left_eV_per_A": 0.08}}, "top": {"r²SCAN+rVV10": {"a_b_c_A": [5.581, 5.019, 5.146], "volume_per_cation_site_A3": 36.04, "by_element": {"Ta": {"coordination": 5.7, "bond_A": 1.997, "bader_charge_e": 3.04}, "Hf": {"coordination": 5.8, "bond_A": 2.089, "bader_charge_e": 2.73}, "Ba": {"coordination": 6.7, "bond_A": 2.536, "bader_charge_e": 1.54}, "O": {"coordination": 2.8, "bond_A": 2.077, "bader_charge_e": -1.35}}, "mean_anion_shifts_from_fluorite_A": {"tetragonal_along_a": 0.523, "polar_along_c": 0.115, "antipolar_along_c": 0.362}}, "gap_eV": {"r²SCAN+rVV10": 3.8, "HSE06": 4.92}}}, "across the cation planes": {"motion": "The threefold oxygens go on through a plane of cations, by the Pbcm structure. That moves charge the opposite way to the other two routes.", "barrier_meV_per_formula_unit": {"r²SCAN+rVV10": 101.7, "r²SCAN": 110.2, "PBEsol": 100.9, "LDA": 99.3, "HSE06": 120.4}, "polarisation_uC_per_cm2": {"r²SCAN+rVV10": 64.6, "r²SCAN": 67.2, "PBEsol": 65.1, "LDA": 63.8}, "steepest_slope_as_a_field_there_and_back_MV_per_cm": {"r²SCAN+rVV10": [14.5, 16.5], "r²SCAN": [14.6, 18.3], "PBEsol": [15.0, 16.6], "LDA": [16.1, 17.7]}, "reversed_state's_energy_meV_per_formula_unit": {"r²SCAN+rVV10": 2.2, "r²SCAN": 2.7, "PBEsol": 2.7, "LDA": 2.6}, "r²SCAN+rVV10": {"anions'_mean_travel_against_the_cations_A": 0.657, "effective_charge_of_an_anion_over_that_travel_e": -2.08, "images": {"charge_switched_uC_per_cm2": [0.0, 8.9, 20.2, 33.0, 48.2, 65.6, 85.3, 100.8, 112.5, 123.1, 129.3], "energy_meV_per_formula_unit": [0.0, 13.2, 46.8, 80.0, 97.9, 101.8, 87.3, 73.3, 47.6, 13.4, 2.2], "largest_force_left_eV_per_A": 0.04}}, "top": {"r²SCAN+rVV10": {"a_b_c_A": [5.3, 4.937, 5.118], "volume_per_cation_site_A3": 33.48, "by_element": {"Ta": {"coordination": 5.9, "bond_A": 2.01, "bader_charge_e": 3.0}, "Hf": {"coordination": 6.3, "bond_A": 2.121, "bader_charge_e": 2.71}, "Ba": {"coordination": 7.0, "bond_A": 2.568, "bader_charge_e": 1.53}, "O": {"coordination": 2.9, "bond_A": 2.097, "bader_charge_e": -1.34}}, "mean_anion_shifts_from_fluorite_A": {"tetragonal_along_a": 0.367, "polar_along_c": 0.643, "antipolar_along_c": 0.636}}, "gap_eV": {"r²SCAN+rVV10": 3.64, "HSE06": 4.72}}}}, "easiest_uniform_route": {"r²SCAN+rVV10": "with the layers changing roles or by the tetragonal structure (within 2 meV)", "PBEsol": "by the tetragonal structure", "HSE06": "with the layers changing roles"}, "lowest_free_path_found": {"search": "PET-MAD relaxed 14 paths, towards 3 reversed states. The one that was kept, by its r²SCAN+rVV10 top, began as the route by the tetragonal structure, taken as a moving front. It has 5 high summits in PET-MAD, of which r²SCAN+rVV10 refined 2.", "barrier_meV_per_formula_unit": {"r²SCAN+rVV10": 24.5, "PBEsol": 20.9, "LDA": 24.0, "HSE06": 15.6}, "r²SCAN+rVV10": {"barrier_eV_per_cell": 0.78, "barrier_over_the_lowest_uniform_one": 0.46, "rows_of_oxygen_at_the_top": {"under a fifth of the way": 0, "on their way": 8, "over four fifths of the way": 0}}, "top": {"r²SCAN+rVV10": {"a_b_c_A": [5.255, 5.101, 5.103], "volume_per_cation_site_A3": 34.19, "by_element": {"Ta": {"coordination": 6.0, "bond_A": 2.015, "bader_charge_e": 3.03}, "Hf": {"coordination": 6.3, "bond_A": 2.12, "bader_charge_e": 2.73}, "Ba": {"coordination": 7.8, "bond_A": 2.57, "bader_charge_e": 1.54}, "O": {"coordination": 3.0, "bond_A": 2.109, "bader_charge_e": -1.34}}, "mean_anion_shifts_from_fluorite_A": {"tetragonal_along_a": 0.325, "polar_along_c": -0.075, "antipolar_along_c": -0.024}}, "gap_eV": {"r²SCAN+rVV10": 3.9, "HSE06": 5.03}}}, "changes": {"from": "HfO2, stress-free", "the barrier to uniform reversal by the tetragonal structure, in meV per formula unit": {"r²SCAN+rVV10": -30.5, "PBEsol": -31.4, "LDA": -27.9, "HSE06": -35.9, "methods_agree_on_the_sign": "yes among these, but there is no value in r²SCAN"}, "the barrier to uniform reversal with the layers changing roles, in meV per formula unit": {"HSE06": -36.6, "methods_agree_on_the_sign": "yes among these, but there is no value in LDA"}, "the barrier to uniform reversal across the cation planes, in meV per formula unit": {"r²SCAN+rVV10": -66.0, "r²SCAN": -71.8, "PBEsol": -69.6, "LDA": -66.9, "HSE06": -79.7, "methods_agree_on_the_sign": "yes"}, "the barrier on the lowest free path found, in meV per formula unit": {"r²SCAN+rVV10": -36.4, "PBEsol": -39.1, "LDA": -35.7, "methods_agree_on_the_sign": "yes among these, but there is no value in r²SCAN", "note": "The two paths lead to different reversed states, by different routes, which the methods can rank differently."}, "the polarisation that reverses by the tetragonal structure, in μC/cm²": {"r²SCAN+rVV10": -0.4, "r²SCAN": -2.3, "PBEsol": -1.0, "LDA": -0.2, "methods_agree_on_the_sign": "too close to tell"}, "the polarisation that reverses across the cation planes, in μC/cm²": {"r²SCAN+rVV10": -3.6, "r²SCAN": -2.1, "PBEsol": -2.6, "LDA": -3.6, "methods_agree_on_the_sign": "yes"}}, "r²SCAN+rVV10_structure_at_the_top_with_the_layers_changing_roles": {"cell_A": [[11.163, 0.0, 0.0], [0.0, 10.038, 0.0], [0.0, 0.0, 10.292]], "fractional_positions": {"Ta": "0.0174 0.9996 0.0259; 0.5216 0.5183 0.5064; 0.4632 0.7562 0.7681; 0.7190 0.5089 0.2614", "Hf": "0.0325 0.9980 0.5047; 0.9781 0.2468 0.2716; 0.9616 0.2433 0.7594; 0.0162 0.5029 0.0102; 0.0349 0.4935 0.5126; 0.9849 0.7360 0.2565; 0.9652 0.7455 0.7590; 0.2407 0.0284 0.2561; 0.2109 0.9970 0.7674; 0.2634 0.2330 0.0097; 0.2844 0.2420 0.5213; 0.2133 0.5006 0.7684; 0.2651 0.7523 0.0220; 0.2794 0.7512 0.5096; 0.5290 0.9955 0.0144; 0.5255 0.0114 0.5111; 0.4676 0.2572 0.7735; 0.5243 0.5146 0.0105; 0.4742 0.7516 0.2669; 0.7306 0.9953 0.2697; 0.7176 0.9960 0.7661; 0.7715 0.2472 0.0088; 0.7696 0.2344 0.5025; 0.7199 0.4978 0.7578; 0.7808 0.7507 0.0160; 0.7812 0.7434 0.5086", "Ba": "0.2496 0.4886 0.2487; 0.4957 0.2392 0.2445", "O": "0.1456 0.1077 0.0982; 0.0977 0.1243 0.3604; 0.1668 0.1183 0.6175; 0.0666 0.1132 0.8692; 0.0445 0.3903 0.1673; 0.1677 0.3723 0.4517; 0.0628 0.3937 0.6921; 0.1760 0.4011 0.9446; 0.1299 0.6543 0.1039; 0.0847 0.6261 0.3736; 0.1780 0.6141 0.6082; 0.0736 0.6186 0.8526; 0.0650 0.9043 0.1819; 0.1843 0.8971 0.4269; 0.0676 0.8895 0.6771; 0.1681 0.8977 0.9380; 0.3844 0.0770 0.0860; 0.3563 0.1019 0.3928; 0.4326 0.1427 0.6186; 0.3209 0.1356 0.8434; 0.2777 0.2571 0.1990; 0.4263 0.3770 0.4529; 0.3167 0.3570 0.6907; 0.4222 0.3561 0.9552; 0.4109 0.6415 0.1040; 0.3766 0.6249 0.3925; 0.4302 0.6366 0.6226; 0.3244 0.6399 0.8570; 0.3147 0.8483 0.1911; 0.4349 0.8589 0.4293; 0.3194 0.8572 0.6774; 0.4204 0.8607 0.9188; 0.6691 0.1146 0.1127; 0.6282 0.1267 0.3929; 0.6697 0.1167 0.6240; 0.5779 0.1233 0.8687; 0.5619 0.4537 0.1914; 0.6735 0.4055 0.4247; 0.5605 0.4078 0.6795; 0.6676 0.3977 0.9331; 0.6660 0.6376 0.1154; 0.5990 0.6330 0.3695; 0.6718 0.6128 0.6047; 0.5727 0.6333 0.8518; 0.5737 0.8985 0.1850; 0.6800 0.8865 0.4281; 0.5610 0.8865 0.6801; 0.6718 0.8832 0.9259; 0.9130 0.1316 0.1076; 0.8526 0.1164 0.3610; 0.9173 0.1275 0.6048; 0.8242 0.1261 0.8611; 0.7964 0.3574 0.1863; 0.9209 0.3553 0.4280; 0.8099 0.3483 0.6754; 0.9134 0.3576 0.9253; 0.9008 0.6184 0.1171; 0.8326 0.6237 0.3546; 0.9178 0.6250 0.6115; 0.8261 0.6297 0.8632; 0.8310 0.8587 0.1777; 0.9324 0.8493 0.4274; 0.8157 0.8527 0.6799; 0.9289 0.8614 0.9319"}}, "notes_on_the_results": {"doubts": ["In r²SCAN the band by the tetragonal structure settled on another way than in r²SCAN+rVV10, so its top (45.1 meV per formula unit) isn't counted as this route's barrier.", "In LDA the band with the layers changing roles settled on another way than in r²SCAN+rVV10, so its top (59.0 meV per formula unit) isn't counted as this route's barrier.", "In r²SCAN no saddle was found near the free path's top, so it has no value there.", "On the free path HSE06 has only a point at the r²SCAN+rVV10 top, and is much lower there. Its own top may lie elsewhere on that path and be higher."]}, "run_times": ["tighter r²SCAN+rVV10 relaxations of the phases in our DFT code, 14 runs (96 atoms): 65 to 123 s each on 8 vCPUs (AMD EPYC 9755, Intel Xeon 6975P-C).", "one route's r²SCAN+rVV10 relaxations and elastic bands in our DFT code, with starts and steps from PET-MAD, 3 runs (96 atoms): 859 to 1,492 s each on 8 vCPUs (AMD EPYC 9755).", "a search for paths with PET-MAD, and its r²SCAN+rVV10 saddles in our DFT code, 2 runs (96 atoms): 1,919 to 2,798 s each on 16 vCPUs (AMD EPYC 9755).", "r²SCAN+rVV10 single points in our DFT code, with a search for lower electronic states and Bader charges (96 atoms): 2,342 s on 8 vCPUs (AMD EPYC 9755).", "the phases, bands and saddle relaxed again in r²SCAN, in our DFT code, with steps from PET-MAD (96 atoms): 4,244 s on 8 vCPUs (AMD EPYC 9755).", "tighter r²SCAN relaxations of the phases in our DFT code (96 atoms): 471 s on 8 vCPUs (AMD EPYC 9755).", "r²SCAN single points in our DFT code, with a search for lower electronic states (96 atoms): 1,265 s on 8 vCPUs (AMD EPYC 9755).", "the phases, bands and saddle relaxed again in PBEsol, in our DFT code, with steps from PET-MAD (96 atoms): 1,909 s on 8 vCPUs (AMD EPYC 9755).", "tighter PBEsol relaxations of the phases in our DFT code (96 atoms): 393 s on 8 vCPUs (AMD EPYC 9755).", "PBEsol single points in our DFT code, with a search for lower electronic states (96 atoms): 319 s on 8 vCPUs (AMD EPYC 9755).", "the phases, bands and saddle relaxed again in LDA, in our DFT code, with steps from PET-MAD (96 atoms): 4,702 s on 8 vCPUs (AMD EPYC 9755).", "tighter LDA relaxations of the phases in our DFT code (96 atoms): 419 s on 8 vCPUs (AMD EPYC 9755).", "LDA single points in our DFT code, with a search for lower electronic states (96 atoms): 287 s on 8 vCPUs (AMD EPYC 9755).", "HSE06 single points in our DFT code, with a search for lower electronic states, 2 runs (96 atoms): 84 to 94 s each on one H100.", "r²SCAN+rVV10 single points in our DFT code, with a search for lower electronic states and Berry phases (96 atoms): 2,640 s on 8 vCPUs (AMD EPYC 9755).", "r²SCAN single points in our DFT code, with a search for lower electronic states and Berry phases (96 atoms): 3,452 s on 8 vCPUs (AMD EPYC 9755).", "PBEsol single points in our DFT code, with a search for lower electronic states and Berry phases (96 atoms): 835 s on 8 vCPUs (AMD EPYC 9755).", "LDA single points in our DFT code, with a search for lower electronic states and Berry phases (96 atoms): 886 s on 8 vCPUs (AMD EPYC 9755).", "r²SCAN+rVV10 single points in our DFT code, with a search for lower electronic states, 2 runs (96 atoms): 280 to 361 s each on 8 vCPUs (AMD EPYC 9755)."]}